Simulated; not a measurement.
{"formula": "NiCuZn2", "space_group": "Fm-3m", "property": "relaxed structure and formation energy", "method": {"name": "r²SCAN", "program": "dft", "known_error": "On alloys and other crystals with few anions or none in our tests, it missed measured formation enthalpies by 0.05 eV per atom and volumes by 1.5% on average. Its competing phases and elements may have used any of our builds. Put on one zero, their energies agreed within 0.13 meV per atom in nine of ten, but about one magnetic run in fifty ended in another state."}, "notes": ["A learned potential took the relaxation's first steps, and DFT finished it. No distortion of lower symmetry was looked for, except any that an order of spins or orbitals brings, so the crystal may be unstable against one.", "The hull is built from a list of measured and predicted phases of these elements, in the same method. Most of those were relaxed by a learned potential and then loosely by DFT, which in a few left the potential's cell as it was.", "In our tests the cohesive energies of 22 transition metals missed by 0.4 eV per atom on average, and a compound carries its elements' errors in proportion.", "The states at the Fermi level are averaged over about 0.1 eV.", "The formation energy is relative to ferromagnetic fcc Ni, fcc Cu and hcp Zn."], "values": {"formation_energy_eV_per_atom": -0.169, "energy_above_hull_meV_per_atom": 13, "cohesive_energy_eV_per_atom": 3.04, "band_gap_eV": 0.0, "states_at_fermi_level_per_eV_per_atom": 0.37, "unenhanced_sommerfeld_coefficient_mJ_per_K2_per_mol_of_atoms": 0.88, "density_g_per_cm3": 8.76, "volume_Å3_per_atom": 11.98, "magnetic_order": "none", "dimensions_of_bonding": 3, "is_polar": false, "nearest_neighbours_Å": {"Cu–Zn": 2.5, "Ni–Zn": 2.5}, "neighbours": {"Ni": "8 Zn at 2.50 Å and 6 Cu at 2.88 Å", "Cu": "8 Zn at 2.50 Å and 6 Ni at 2.88 Å", "Zn": "4 Ni at 2.50 Å, 4 Cu at 2.50 Å and 6 Zn at 2.88 Å"}, "lowest_mixture_of_other_formulas": [{"formula": "NiZn", "space_group": "P4/mmm", "share_of_atoms": 0.5, "formation_energy_eV_per_atom": -0.254, "structure_is_from": "the Materials Project"}, {"formula": "Cu5Zn8", "space_group": "I-43m", "share_of_atoms": 0.342, "formation_energy_eV_per_atom": -0.126, "structure_is_from": "the Materials Project"}, {"formula": "Cu3Zn", "space_group": "Pm-3m", "share_of_atoms": 0.158, "formation_energy_eV_per_atom": -0.076, "structure_is_by_analogy": true}], "energy_above_that_mixture_meV_per_atom": 13}, "structure": {"cell": {"a": 5.767}, "sites": [["Ni", "4a", 0, 0, 0], ["Cu", "4b", 0.5, 0.5, 0.5], ["Zn", "8c", 0.25, 0.25, 0.25]], "relaxed_in": "r²SCAN", "before_relaxation": {"source": "a calculated one from the Open Quantum Materials Database", "space_group": "Fm-3m", "cell": {"a": 5.818}, "sites": [["Ni", "4a", 0, 0, 0], ["Cu", "4b", 0.5, 0.5, 0.5], ["Zn", "8c", 0.25, 0.25, 0.25]]}}, "notes_on_the_results": {"notes": ["Another structure of this formula, one from the Materials Project in space group P4/mmm, lies 4 meV per atom below the crystal, which counts as a tie, and has nearly the same volume.", "The relaxed crystal is itself among the listed phases, one built by analogy.", "No lower state came from starting with parallel or opposed spins."]}, "run_times": {"relaxation_and_ground_state": ["The learned potential PET-OMat, first guess at the structure, which DFT may not use (4 atoms): 8 s on 4 vCPUs (Intel Xeon).", "r²SCAN single point, 8 runs: from 5 s (4 atoms, 864 k-points, light settings) to 19 s (8 atoms, 432 k-points, spin-polarised, light settings) on 4 vCPUs (Intel Xeon), summing to 78 s.", "r²SCAN relaxation, 2 runs (4 atoms): 12 s (9×9×9 k-mesh, 5 steps) and 14 s (16×16×16 k-mesh, 4 steps) on 4 vCPUs (Intel Xeon).", "r²SCAN single point with band energies (4 atoms, 1,024 k-points, bands at 145 k-points): 10 s on 4 vCPUs (Intel Xeon).", "Together these used 8.1 vCPU-minutes."]}}